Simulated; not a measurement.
{"material": "TiCu₂Al on Si(001)", "family": "metallic compounds on silicon and germanium", "design": {"semiconductor": "Si", "face": "(001)", "contact": "TiCu2Al"}, "name": "TiCu₂Al on Si(001)", "semiconductor": "Si", "semiconductor_face": "(001)", "contact": "TiCu2Al", "contact_structure": "relaxed from COD 1541231", "contact_space_group": "Fm-3m", "spin": "none, so any magnetic order is left out", "terminating_element": null, "segregated_element": null, "method": "Periodic cells of alternating semiconductor and contact, each with two interfaces and its own orientation of the contact, which takes the strain. The learned potential PET-MAD chose each cell's endings and arrangement. Our DFT code then relaxed all but the semiconductor's middle in r²SCAN (PAW, 480 eV). A barrier joins r²SCAN's Fermi level to the bulk's HSE06 band edges through the electrostatic potential in that middle, with spin–orbit coupling in the valence edge. It and the interface energy are means of the cell's two interfaces. The interface energy is against the bulk semiconductor and the strained contact, whose strain energy is the learned potential's, at the chemical potentials given, which are in the middle of any range that is left free, and against the pure element for any added atoms. That with no reservoir has each cell at the potentials that favour it least, of those that the two crystals allow. A relaxation has settled once its forces are under 0.12 eV/Å and the next step promises under 0.03 eV, or once they are under 0.35 eV/Å and two steps have gained under 0.03 eV.", "check_against_measurements": {"summary": "This method failed its comparison with measurements on such contacts. Against published barriers of 12 compound contacts on Si and Ge, half of them sputtered nitrides and most with one reading, it was 0.30 eV off (root mean square). The difference between two contacts was 0.36 eV off, which is worse than the 0.26 eV of predicting none, and had the right sign in only 7 of 18 pairs that differ by 0.2 eV or more. Three of the nitrides, including the worst miss, had an amorphous layer at the interface, which the calculation lacks, but it fails without them too. SiGe and interface energies are unchecked. So these values are this method's, and aren't known to be a real contact's.", "properties": {}}, "notes": ["every interface is clean and at 0 K; the search lets the outer 3 to 4 Å of each crystal mix, which for a reactive metal can take up most or all of the contact, as that may be only 11 Å thick", "the search is short and can miss the lowest arrangement, and the barriers have no image lowering or band bending", "the k-mesh is shifted to leave out the zone's centre, so states at a band's very edge aren't sampled; a negative barrier means that the Fermi level lies in the band, and its size is rough", "VASP supplied the band edges' small steps from the k-mesh to the true extrema, and the spin–orbit shift"], "caution": "Some of these results are doubtful; see the notes after them.", "electron_barrier_eV": 0.35, "hole_barrier_eV": 0.77, "hse06_band_gap_eV": 1.12, "interface_energy_J_per_m2": 1.02, "interface_energy_with_no_reservoir_J_per_m2": 1.37, "values_are": "means over the cells", "cells_without_a_result": 0, "barrier_standard_error_eV": 0.14, "barrier_standard_error_is": "from the 0.14 eV by which such a contact's cells usually scatter", "chemical_potentials_against_the_elements_eV": {"Si": 0.0, "Ti": -0.46, "Cu": -0.23, "Al": -0.46}, "cells": [{"contact_face": "(100)", "contact_strains_percent": [1.7, 1.7], "area_angstrom2": 74.0, "formula": "Al19Cu36Si77Ti22", "electron_barrier_eV": 0.35, "hole_barrier_eV": 0.77, "interface_energy_J_per_m2": 1.02, "depth_of_the_deepest_atom_whose_bonding_differs_from_the_bulks_angstrom": 5.4, "k_mesh": [4, 4, 1], "largest_force_eV_per_angstrom": 0.108, "relaxation_settled": true, "thickest_mixed_layer_angstrom": 2.4, "contact_atoms": 77, "contact_atoms_over_3.6_angstrom_from_the_semiconductors": 50, "structure_from_the_learned_potential": {"lattice_angstrom": [[3.846, 7.693, 0.0], [-7.693, 3.846, 0.0], [-2.966, 0.721, 34.93]], "species": ["Cu", "Cu", "Cu", "Cu", "Cu", "Cu", "Cu", "Cu", "Al", "Al", "Ti", "Ti", "Al", "Al", "Ti", "Ti", "Cu", "Cu", "Cu", "Cu", "Si", "Si", "Ti", "Si", "Si", "Si", "Si", "Si", "Si", "Si", "Si", "Si", "Si", "Si", "Si", "Si", "Si", "Si", "Si", "Si", "Si", "Si", "Si", "Si", "Si", "Si", "Si", "Si", "Si", "Si", "Si", "Si", "Si", "Si", "Si", "Si", "Si", "Si", "Si", "Si", "Si", "Si", "Si", "Si", "Si", "Si", "Si", "Si", "Si", "Si", "Si", "Si", "Si", "Si", "Si", "Si", "Si", "Si", "Si", "Si", "Si", "Si", "Si", "Si", "Si", "Si", "Si", "Si", "Si", "Si", "Ti", "Si", "Si", "Si", "Si", "Si", "Si", "Si", "Ti", "Ti", "Ti", "Ti", "Al", "Al", "Si", "Al", "Cu", "Cu", "Cu", "Cu", "Cu", "Cu", "Cu", "Cu", "Al", "Al", "Ti", "Al", "Al", "Ti", "Ti", "Ti", "Cu", "Cu", "Cu", "Cu", "Cu", "Cu", "Cu", "Cu", "Ti", "Al", "Ti", "Al", "Ti", "Al", "Ti", "Al", "Cu", "Cu", "Cu", "Cu", "Cu", "Cu", "Cu", "Cu", "Ti", "Al", "Ti", "Al", "Ti", "Al", "Ti", "Al"], "cartesian_positions_angstrom": [[-2.855, 8.732, -13.804], [-0.969, 2.829, -13.804], [1.923, 3.848, -13.774], [3.85, 7.695, -13.683], [-1.923, 5.77, -13.61], [-4.768, 4.736, -13.577], [0.944, 6.825, -13.577], [-3.841, 1.928, -13.587], [-6.668, 5.686, -12.296], [2.832, 5.864, -12.294], [-3.864, 6.974, -12.262], [0.028, 4.587, -12.259], [-0.964, 7.766, -12.166], [-2.868, 3.783, -12.164], [-2.119, 10.366, -11.923], [-1.716, 1.183, -11.926], [-1.918, 5.78, -11.013], [-4.894, 4.711, -10.885], [1.059, 6.842, -10.88], [0.005, 9.617, -10.611], [-0.018, 2.702, -10.191], [-3.818, 8.853, -10.188], [3.854, 7.705, -9.976], [-3.78, 6.476, -9.786], [-0.057, 5.078, -9.784], [-1.77, 9.674, -9.116], [-2.065, 1.865, -9.12], [2.0, 5.746, -8.813], [-5.833, 5.802, -8.817], [-1.919, 5.774, -8.551], [1.99, 7.743, -7.545], [-5.827, 3.803, -7.549], [-1.836, 7.836, -7.487], [-2.009, 3.71, -7.493], [-5.77, 7.696, -7.378], [0.057, 7.721, -6.13], [-3.898, 3.819, -6.128], [-3.787, 7.706, -6.116], [-7.688, 3.847, -6.115], [-0.063, 3.833, -6.116], [0.0, 9.616, -4.76], [-3.846, 5.77, -4.76], [-3.846, 9.616, -4.76], [0.0, 1.923, -4.76], [0.0, 5.77, -4.76], [1.923, 5.77, -3.4], [-1.923, 1.923, -3.4], [-1.923, 5.77, -3.4], [-1.923, 9.616, -3.4], [-5.77, 5.77, -3.4], [1.923, 7.693, -2.04], [-1.923, 3.846, -2.04], [-1.923, 7.693, -2.04], [-5.77, 3.846, -2.04], [-5.77, 7.693, -2.04], [-3.846, 7.693, -0.68], [-7.693, 3.846, -0.68], [0.0, 3.846, -0.68], [0.0, 7.693, -0.68], [-3.846, 3.846, -0.68], [-3.846, 9.616, 0.68], [0.0, 1.923, 0.68], [0.0, 5.77, 0.68], [0.0, 9.616, 0.68], [-3.846, 5.77, 0.68], [-1.923, 5.77, 2.04], [-1.923, 9.616, 2.04], [-5.77, 5.77, 2.04], [1.923, 5.77, 2.04], [-1.923, 1.923, 2.04], [-1.923, 7.693, 3.4], [-5.77, 3.846, 3.4], [-5.77, 7.693, 3.4], [1.923, 7.693, 3.4], [-1.923, 3.846, 3.4], [0.0, 3.846, 4.76], [0.0, 7.693, 4.76], [-3.846, 3.846, 4.76], [-3.846, 7.693, 4.76], [-3.846, 11.539, 4.76], [-0.08, 5.785, 6.138], [-0.046, 9.624, 6.179], [-3.885, 5.705, 6.18], [-3.731, 9.616, 6.052], [0.017, 1.952, 6.07], [2.008, 5.69, 7.23], [-1.879, 2.008, 7.417], [-5.854, 5.701, 7.547], [-2.036, 5.791, 7.684], [-1.985, 9.549, 7.651], [0.256, 5.812, 8.952], [2.367, 7.668, 8.507], [-5.485, 7.706, 8.781], [-2.998, 7.689, 8.884], [-6.663, 3.839, 8.868], [-1.392, 3.751, 8.968], [-3.861, 3.768, 9.83], [0.581, 8.266, 9.976], [-1.652, 9.592, 10.284], [-2.482, 5.668, 10.672], [0.633, 3.819, 10.862], [2.908, 7.424, 11.028], [-4.064, 8.405, 11.057], [-5.898, 4.68, 11.145], [-0.01, 6.38, 11.403], [-1.928, 2.567, 11.18], [-3.918, 3.615, 12.332], [0.67, 8.491, 12.407], [-1.945, 7.584, 12.482], [-4.948, 6.532, 12.465], [1.862, 5.459, 12.612], [-2.879, 10.282, 12.542], [-0.017, 1.776, 12.553], [-1.083, 4.514, 12.697], [-3.008, 5.56, 13.892], [2.81, 7.478, 13.932], [-3.893, 8.398, 13.955], [-1.016, 9.426, 13.984], [0.891, 3.601, 14.028], [-5.84, 4.56, 13.982], [-2.034, 2.596, 13.998], [-0.084, 6.511, 14.024], [-2.01, 7.465, 15.434], [1.886, 5.552, 15.403], [-3.9, 3.649, 15.436], [-0.07, 1.679, 15.443], [0.888, 8.402, 15.47], [-2.98, 10.333, 15.413], [-1.1, 4.564, 15.402], [-4.872, 6.486, 15.434], [0.877, 3.639, 16.888], [-1.999, 2.654, 16.896], [-2.961, 5.542, 16.898], [-5.837, 4.56, 16.883], [2.812, 7.46, 16.885], [-0.079, 6.478, 16.89], [-1.035, 9.395, 16.888], [-3.929, 8.428, 16.881], [-1.049, 4.571, 18.373], [-4.897, 6.499, 18.321], [0.879, 8.413, 18.345], [-2.965, 10.338, 18.348], [1.862, 5.553, 18.374], [-2.007, 7.474, 18.322], [-0.047, 1.693, 18.316], [-3.919, 3.607, 18.372], [-5.855, 4.573, 19.806], [2.844, 7.49, 19.823], [-1.972, 2.617, 19.784], [-1.067, 9.36, 19.824], [-3.911, 8.414, 19.81], [0.905, 3.591, 19.808], [-0.102, 6.518, 19.785], [-2.982, 5.568, 19.809]]}, "structure_relaxed_in_r2scan": {"lattice_angstrom": [[3.846, 7.693, 0.0], [-7.693, 3.846, 0.0], [-2.96, 0.721, 34.919]], "species": ["Cu", "Cu", "Cu", "Cu", "Cu", "Cu", "Cu", "Cu", "Al", "Al", "Ti", "Ti", "Al", "Al", "Ti", "Ti", "Cu", "Cu", "Cu", "Cu", "Si", "Si", "Ti", "Si", "Si", "Si", "Si", "Si", "Si", "Si", "Si", "Si", "Si", "Si", "Si", "Si", "Si", "Si", "Si", "Si", "Si", "Si", "Si", "Si", "Si", "Si", "Si", "Si", "Si", "Si", "Si", "Si", "Si", "Si", "Si", "Si", "Si", "Si", "Si", "Si", "Si", "Si", "Si", "Si", "Si", "Si", "Si", "Si", "Si", "Si", "Si", "Si", "Si", "Si", "Si", "Si", "Si", "Si", "Si", "Si", "Si", "Si", "Si", "Si", "Si", "Si", "Si", "Si", "Si", "Si", "Ti", "Si", "Si", "Si", "Si", "Si", "Si", "Si", "Ti", "Ti", "Ti", "Ti", "Al", "Al", "Si", "Al", "Cu", "Cu", "Cu", "Cu", "Cu", "Cu", "Cu", "Cu", "Al", "Al", "Ti", "Al", "Al", "Ti", "Ti", "Ti", "Cu", "Cu", "Cu", "Cu", "Cu", "Cu", "Cu", "Cu", "Ti", "Al", "Ti", "Al", "Ti", "Al", "Ti", "Al", "Cu", "Cu", "Cu", "Cu", "Cu", "Cu", "Cu", "Cu", "Ti", "Al", "Ti", "Al", "Ti", "Al", "Ti", "Al"], "cartesian_positions_angstrom": [[-2.825, 8.713, -13.771], [-1.016, 2.832, -13.774], [1.92, 3.845, -13.73], [3.847, 7.69, -13.653], [-1.923, 5.775, -13.553], [-4.769, 4.711, -13.52], [0.929, 6.83, -13.527], [-3.844, 1.927, -13.538], [-6.676, 5.679, -12.274], [2.829, 5.859, -12.274], [-3.883, 6.986, -12.206], [0.037, 4.552, -12.203], [-0.976, 7.755, -12.151], [-2.862, 3.789, -12.149], [-2.127, 10.384, -11.879], [-1.714, 1.159, -11.875], [-1.92, 5.772, -10.974], [-4.897, 4.724, -10.854], [1.049, 6.818, -10.857], [0.001, 9.616, -10.638], [-0.058, 2.701, -10.188], [-3.785, 8.84, -10.19], [3.846, 7.693, -9.935], [-3.784, 6.47, -9.743], [-0.058, 5.071, -9.741], [-1.741, 9.703, -9.12], [-2.104, 1.838, -9.121], [2.023, 5.764, -8.826], [-5.866, 5.775, -8.825], [-1.922, 5.772, -8.527], [1.982, 7.747, -7.524], [-5.826, 3.792, -7.525], [-1.839, 7.852, -7.498], [-2.006, 3.69, -7.499], [-5.768, 7.693, -7.415], [0.049, 7.718, -6.128], [-3.894, 3.822, -6.128], [-3.79, 7.707, -6.128], [-7.692, 3.847, -6.11], [-0.055, 3.833, -6.128], [0.0, 9.616, -4.76], [-3.846, 5.77, -4.76], [-3.846, 9.616, -4.76], [0.0, 1.923, -4.76], [0.0, 5.77, -4.76], [1.923, 5.77, -3.4], [-1.923, 1.923, -3.4], [-1.923, 5.77, -3.4], [-1.923, 9.616, -3.4], [-5.77, 5.77, -3.4], [1.923, 7.693, -2.04], [-1.923, 3.846, -2.04], [-1.923, 7.693, -2.04], [-5.77, 3.846, -2.04], [-5.77, 7.693, -2.04], [-3.846, 7.693, -0.68], [-7.693, 3.846, -0.68], [0.0, 3.846, -0.68], [0.0, 7.693, -0.68], [-3.846, 3.846, -0.68], [-3.846, 9.616, 0.68], [0.0, 1.923, 0.68], [0.0, 5.77, 0.68], [0.0, 9.616, 0.68], [-3.846, 5.77, 0.68], [-1.923, 5.77, 2.04], [-1.923, 9.616, 2.04], [-5.77, 5.77, 2.04], [1.923, 5.77, 2.04], [-1.923, 1.923, 2.04], [-1.923, 7.693, 3.4], [-5.77, 3.846, 3.4], [-5.77, 7.693, 3.4], [1.923, 7.693, 3.4], [-1.923, 3.846, 3.4], [0.0, 3.846, 4.76], [0.0, 7.693, 4.76], [-3.846, 3.846, 4.76], [-3.846, 7.693, 4.76], [-3.846, 11.539, 4.76], [-0.087, 5.787, 6.141], [-0.047, 9.622, 6.166], [-3.874, 5.705, 6.182], [-3.705, 9.62, 6.057], [0.036, 1.949, 6.071], [2.016, 5.707, 7.203], [-1.882, 2.021, 7.388], [-5.838, 5.678, 7.564], [-2.044, 5.835, 7.709], [-1.967, 9.561, 7.66], [0.271, 5.787, 8.937], [2.26, 7.696, 8.513], [-5.488, 7.705, 8.76], [-3.043, 7.726, 8.837], [-6.698, 3.86, 8.922], [-1.352, 3.71, 8.987], [-3.868, 3.799, 9.759], [0.456, 8.219, 9.979], [-1.675, 9.662, 10.284], [-2.424, 5.67, 10.538], [0.618, 3.763, 10.832], [2.951, 7.443, 10.94], [-4.035, 8.396, 11.06], [-5.921, 4.729, 11.149], [-0.003, 6.309, 11.383], [-1.976, 2.56, 11.166], [-3.927, 3.678, 12.278], [0.764, 8.392, 12.415], [-1.922, 7.553, 12.471], [-4.9, 6.526, 12.472], [1.876, 5.47, 12.564], [-2.865, 10.302, 12.538], [-0.073, 1.762, 12.569], [-1.109, 4.501, 12.653], [-3.002, 5.548, 13.892], [2.816, 7.463, 13.914], [-3.872, 8.413, 13.933], [-0.987, 9.406, 13.941], [0.894, 3.598, 13.987], [-5.829, 4.558, 13.963], [-2.069, 2.607, 13.986], [-0.083, 6.478, 14.008], [-2.005, 7.45, 15.401], [1.882, 5.528, 15.392], [-3.93, 3.64, 15.436], [-0.081, 1.683, 15.404], [0.898, 8.376, 15.45], [-2.954, 10.337, 15.371], [-1.077, 4.543, 15.392], [-4.871, 6.499, 15.411], [0.881, 3.618, 16.91], [-2.008, 2.642, 16.891], [-2.956, 5.537, 16.903], [-5.85, 4.566, 16.878], [2.817, 7.45, 16.89], [-0.072, 6.47, 16.891], [-1.029, 9.377, 16.891], [-3.916, 8.43, 16.873], [-1.047, 4.564, 18.377], [-4.883, 6.496, 18.328], [0.886, 8.406, 18.378], [-2.951, 10.34, 18.366], [1.865, 5.544, 18.385], [-1.991, 7.459, 18.343], [-0.077, 1.687, 18.333], [-3.93, 3.6, 18.392], [-5.855, 4.594, 19.797], [2.855, 7.483, 19.856], [-1.983, 2.64, 19.805], [-1.072, 9.352, 19.857], [-3.91, 8.396, 19.796], [0.905, 3.58, 19.837], [-0.085, 6.49, 19.805], [-2.98, 5.562, 19.838]]}}], "notes_on_the_results": {"notes": ["in its cell the two crystals have mixed, so the interface isn't abrupt: the barrier there is that of the mixed layer found, and not of the contact's own crystal and face, and the interface energy includes the heat of that reaction, as far as this thin cell and short search let it go", "the search could add or remove atoms at the chemical potentials given, as if from a reservoir, and the interface energy includes what that gained; had the two crystals been their only source, with pure elements left over, the same cells would give 1.37 J/m², or less if those elements reacted in turn"]}, "run_times": ["structure search with the learned potential PET-MAD (154 atoms): 738 s on 16 vCPUs (AMD EPYC).", "r²SCAN relaxation in our DFT code (154 atoms): 142 s on 16 vCPUs (AMD EPYC).", "r²SCAN single point in our DFT code (154 atoms): 867 s on 16 vCPUs (AMD EPYC)."]}